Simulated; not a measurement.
{"formula": "WSeS", "space_group": "P-6m2", "property": "shifts of the vibrations at Γ with pressure", "method": {"name": "harmonic modes at Γ, from force constants by displacements in r²SCAN+rVV10, in cells with 2% less and more volume, with the shape and atoms relaxed", "program": "The DFT code, with our own scripts for the modes and their slopes", "known_error": "In our tests on 14 insulators without moments, half of 62 measured slopes, all under 10 cm⁻¹ per GPa, were met within 0.4, and nine in ten within 1.1."}, "notes": ["A Grüneisen parameter is −d ln ν/d ln V, and a slope is that times the frequency over the bulk modulus, both at zero pressure and 0 K.", "Under 50 cm⁻¹ neither a Grüneisen parameter nor a slope counts as a value, since a small error in the forces can change them much.", "In our tests, two codes' Grüneisen parameters differed by up to 0.15 for lines above 170 cm⁻¹, and mostly by up to 0.4 for those from 90 to 150, and none under 90 was compared. For a line near 90 cm⁻¹ that pressure softens fast, they were −5.9 and −4.4.", "Polar modes are taken at their transverse frequencies.", "The values leave out spin–orbit coupling.", "The remaining notes are on the crystal's structure and ground state.", "With spin–orbit coupling a gap in r²SCAN+rVV10 is usually too narrow, so it needn't be nearer the real one than the gap without."], "caution": "The crystal's structure or ground state is in some doubt; see the notes after the results.", "structure": {"cell": {"a": 3.232, "c": 12.826}, "sites": [["W", "1a", 0, 0, 0], ["W", "1d", "1/3", "2/3", 0.5], ["Se", "2g", 0, 0, 0.3682], ["S", "2h", "1/3", "2/3", 0.1203]], "relaxed_in": "r²SCAN+rVV10", "starting_structure": "a calculated one from the Alexandria database"}, "values": {"highest_mode_slope_cm-1_per_GPa": 2.8, "highest_mode_gruneisen_parameter": 0.26, "least_gruneisen_parameter_of_modes_from_50_cm-1": 0.17, "modes": [{"frequency_cm-1": 24, "symmetry": "E′", "allowed_in": "Raman and infrared", "gruneisen_parameter": null, "slope_cm-1_per_GPa": null, "kinetic_energy_and_motion": "W 66%, Se 19%"}, {"frequency_cm-1": 41, "symmetry": "A2″", "allowed_in": "infrared", "gruneisen_parameter": null, "slope_cm-1_per_GPa": null, "kinetic_energy_and_motion": "W 67%, Se 19%"}, {"frequency_cm-1": 177, "symmetry": "E″", "allowed_in": "Raman", "gruneisen_parameter": 0.22, "slope_cm-1_per_GPa": 1.0, "kinetic_energy_and_motion": "Se 100%; stretches W–Se"}, {"frequency_cm-1": 252, "symmetry": "E′", "allowed_in": "Raman and infrared", "gruneisen_parameter": 0.17, "slope_cm-1_per_GPa": 1.1, "kinetic_energy_and_motion": "Se 54%, W 46%; stretches W–Se"}, {"frequency_cm-1": 255, "symmetry": "A1′", "allowed_in": "Raman", "gruneisen_parameter": 0.3, "slope_cm-1_per_GPa": 1.9, "kinetic_energy_and_motion": "Se 100%; stretches W–Se"}, {"frequency_cm-1": 290, "symmetry": "E″", "allowed_in": "Raman", "gruneisen_parameter": 0.28, "slope_cm-1_per_GPa": 2.0, "kinetic_energy_and_motion": "S 100%; stretches W–S"}, {"frequency_cm-1": 315, "symmetry": "A2″", "allowed_in": "infrared", "gruneisen_parameter": 0.21, "slope_cm-1_per_GPa": 1.6, "kinetic_energy_and_motion": "Se 54%, W 46%; stretches W–Se"}, {"frequency_cm-1": 346, "symmetry": "E′", "allowed_in": "Raman and infrared", "gruneisen_parameter": 0.24, "slope_cm-1_per_GPa": 2.0, "kinetic_energy_and_motion": "S 74%, W 26%; stretches W–S"}, {"frequency_cm-1": 420, "symmetry": "A1′", "allowed_in": "Raman", "gruneisen_parameter": 0.26, "slope_cm-1_per_GPa": 2.6, "kinetic_energy_and_motion": "S 100%; stretches W–S"}, {"frequency_cm-1": 429, "symmetry": "A2″", "allowed_in": "infrared", "gruneisen_parameter": 0.26, "slope_cm-1_per_GPa": 2.8, "kinetic_energy_and_motion": "S 75%, W 25%; stretches W–S"}], "bulk_modulus_GPa": 41, "percent_change_of_axes_for_1_percent_of_volume": {"a": 0.11, "c": 0.78}}, "ground_state": {"method": "r²SCAN+rVV10", "program": "dft", "energy_above_hull_meV_per_atom": 13, "magnetic_order": "none"}, "notes_on_the_results": {"notes": ["A separate calculation of its harmonic spectrum, by frozen waves, found no imaginary mode at its own wavevectors.", "The remaining notes are on the crystal's structure and ground state.", "The crystal's relaxation began in space group P3m1 with 6 atoms in the primitive cell, and ended within 0.03 Å of the higher symmetry of space group P-6m2.", "At its size, the gap in r²SCAN+rVV10 is typically 20 to 40% too narrow, by our tests, and can be under half the real one."]}, "run_times": {"this_property": ["r²SCAN+rVV10 relaxation in a fixed cell, 5 runs (6 atoms, 432 k-points): from 13 s (1 step) to 20 s (4 steps) on 4 vCPUs (AMD EPYC), summing to 81 s.", "r²SCAN+rVV10 finite-difference Γ-point phonons with their ground state, 4 runs (6 atoms): from 33 s (300 k-points) to 83 s (900 k-points) on 16 vCPUs (AMD EPYC), summing to 4.7 min.", "Together these used 80 vCPU-minutes."]}}